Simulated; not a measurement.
{"formula": "C9H6BrClO", "space_group": "P2_1/c", "property": "refractive index and optical absorption", "method": {"name": "r²SCAN+rVV10 by independent particles, moved to HSE06's gap, without excitons, local fields, phonons or spin–orbit coupling", "program": "dft", "known_error": "In our tests on three crystals of molecules or rare-gas atoms the refractive index was 6 to 9% too high, partly because their relaxed cells are denser than the measured ones."}, "notes": ["Local fields, which are strong in a molecule or a molecular ion, would lower the index most along its bonds, and can halve the birefringence, though they hardly changed a carbonate's.", "The onsets rest on HSE06's gap, which is too narrow in such crystals, and leave out excitons, which lower a real edge and so take back much of that error, or reverse it. In our two tests, that gap lay 0.3 and 0.4 eV above the measured edge of absorption.", "The remaining notes are on the crystal's structure and ground state.", "In a crystal of molecules, the gap in r²SCAN+rVV10 was typically 35 to 45% narrower than by G₀W₀ in our tests."], "values": {"refractive_index_at_long_wavelengths": 1.83, "electronic_permittivity": 3.35, "refractive_index_at_589_nm": 1.89, "refractive_index_at_589_nm_by_polarisation": {"nearly perpendicular to the bc plane": 1.62, "along b": 1.98, "at 3° from c": 2.04}, "birefringence_at_long_wavelengths": 0.359, "birefringence_at_589_nm": 0.419, "abbe_number": 19, "onset_of_direct_absorption_at_1_per_μm_eV": 3.92, "onset_above_band_gap_eV": 0.21, "onset_of_direct_absorption_at_10_per_μm_eV": 4.16, "direct_absorption_at_589_nm_per_μm": 0, "efficiency_of_an_ideal_solar_cell_0.5_μm_thick_by_direct_absorption_percent": 0.1}, "structure": {"cell": {"a": 7.551, "b": 8.101, "c": 15.291, "beta": 116.66}, "sites": [["C", "4e", 0.1775, 0.1589, 0.2838], ["C", "4e", 0.1858, 0.1425, 0.4552], ["C", "4e", 0.2115, 0.0779, 0.3779], ["C", "4e", 0.2178, 0.0389, 0.5333], ["C", "4e", 0.271, 0.5863, 0.8798], ["C", "4e", 0.2722, 0.6265, 0.0344], ["C", "4e", 0.2846, 0.0469, 0.2429], ["C", "4e", 0.2981, 0.621, 0.7928], ["C", "4e", 0.3002, 0.6909, 0.9576], ["H", "4e", 0.02, 0.1666, 0.2336], ["H", "4e", 0.1423, 0.23, 0.9548], ["H", "4e", 0.1983, 0.0869, 0.5947], ["H", "4e", 0.2926, 0.7041, 0.096], ["H", "4e", 0.3465, 0.6822, 0.4581], ["H", "4e", 0.4357, 0.0903, 0.2646], ["O", "4e", 0.3295, 0.7524, 0.7641], ["Br", "4e", 0.2677, 0.1102, 0.7995], ["Cl", "4e", 0.1696, 0.0341, 0.1131]], "relaxed_in": "r²SCAN+rVV10", "starting_structure": "a measured one from the Crystallography Open Database"}, "ground_state": {"method": "r²SCAN+rVV10", "program": "dft", "energy_above_hull_meV_per_atom": 219, "magnetic_order": "none"}, "notes_on_the_results": {"notes": ["Every transition is moved up by 0.80 eV, which makes the least direct gap 3.74 eV, as in HSE06. The band gap in HSE06 is 3.71 eV, and without phonons nothing is absorbed between the two.", "The transition across r²SCAN+rVV10's least direct gap, at Γ, is forbidden or nearly so: its Kane energy 2|p|²/m is under 0.01 eV. The first transition at that point whose mean Kane energy is 1 eV or more lies 0.55 eV higher.", "Some polarisation reaches 1 per μm at 3.88 eV, and at 4.27 eV all of them do, a spread of 0.39 eV. The first polarisation lies at 11° from c and the last at 42° from a, 86° apart.", "Up to 11 eV, the mean ε₂, smoothed by 0.1 eV, has 5 peaks, of which the lowest in energy and the most prominent are 3.2 at 4.5 eV, 2.7 at 5.5 eV, 1.9 at 6.9 eV and 3.4 at 10.3 eV.", "The remaining notes are on the crystal's structure and ground state.", "Its volume ends 7% smaller than in the measured structure from which it began. The calculation leaves out thermal and zero-point expansion."]}, "run_times": {"this_property": ["HSE06 single point with band energies (72 atoms, 12 k-points, bands at 6 k-points): 53 s on 32 vCPUs (Intel Xeon).", "r²SCAN+rVV10 single point with independent-particle optics (72 atoms, 24 k-points, 12-point k-mesh for the optics, 314 bands, k·p interpolation between the k-points): 1.7 min on 16 vCPUs (Intel Xeon).", "r²SCAN+rVV10 single point with independent-particle optics (72 atoms, 24 k-points, 1 k-point for the optics, 105 empty bands): 38 s on 16 vCPUs (Intel Xeon).", "Together these used 65 vCPU-minutes."]}}